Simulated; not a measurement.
{"formula": "Zr4NbC4", "space_group": "I4/m", "property": "electric field gradients and quadrupole couplings", "method": {"name": "r²SCAN", "program": "dft", "known_error": "In our tests on 74 crystals, none a known magnet or with a U, 83 quadrupole couplings lay typically 10% from the measured ones, but small ones can be far off, and in four salts with nearly degenerate d orbitals Fe's Mössbauer splittings were mostly 1.6 to 3 times too large."}, "notes": ["The gradients are for atoms at rest. Vzz is the tensor's principal value of largest size. A coupling is the size of eQVzz/h, for the isotope's tabulated quadrupole moment Q (Stone, IAEA, INDC(NDS)-0833, 2021).", "The gradients are those of the magnetic state, whose order, uneven filling of the orbitals or slight distortion can give a site a gradient or an asymmetry that the structure's symmetry forbids. Where it makes a site's atoms differ, the largest is given. An NQR line leaves out the hyperfine field of that order, which would split it."], "caution": "Some of these results are doubtful; see the notes after them.", "structure": {"cell": {"a": 7.329, "c": 4.724}, "sites": [["Zr", "8h", 0.1912, 0.3913, 0], ["Nb", "2a", 0, 0, 0], ["C", "8h", 0.0943, 0.708, 0]], "relaxed_in": "r²SCAN", "starting_structure": "a calculated one from the Alexandria database"}, "values": {"sites": {"Zr": {"Vzz_1e21_V_per_m2": 5.22, "asymmetry": 0.36, "isotope": "91Zr", "quadrupole_coupling_size_MHz": 22.2, "highest_NQR_line_MHz": 6.51}, "Nb": {"Vzz_1e21_V_per_m2": 20.2, "asymmetry": 0.0, "Vzz_axis": "along c", "isotope": "93Nb", "quadrupole_coupling_size_MHz": 156, "highest_NQR_line_MHz": 26.1}, "C": {"Vzz_1e21_V_per_m2": -0.98, "asymmetry": 0.14}}}, "ground_state": {"method": "r²SCAN", "program": "dft", "energy_above_hull_meV_per_atom": 64, "magnetic_order": "ferromagnetic", "kind_of_order_is_decided_in_this_method": false}, "notes_on_the_results": {"notes": ["By Löwdin's projections, Nb's d orbitals hold 3.97 electrons, and dxy + dx²−y² − (dxz + dyz)/2 − dz² is −0.10, with z along the axis of Vzz. These counts move charge from anions to cations, so they compare only between sites with like neighbours, and to about 0.03 electron. A positive imbalance makes Vzz more positive, but uneven p orbitals, which aren't counted, often outweigh it.", "At Zr and C, a coarser mesh of k-points may change the gradient by up to a quarter, or by 0.04 × 10²¹ V/m² where it is small.", "The remaining notes are on the crystal's structure and ground state.", "The magnetic order is undecided, since the lowest states are too close to rank with confidence. DFT often gives a metal weak moments that the real one lacks, so this one's may not be real."]}, "run_times": {"this_property": ["r²SCAN single point with electric field gradients, 2 runs (9 atoms, spin-polarised): 31 s (1,440 k-points) and 42 s (3,072 k-points) on 16 vCPUs (AMD EPYC).", "r²SCAN single point (9 atoms, 768 k-points, spin-polarised): 31 s on 16 vCPUs (AMD EPYC).", "Together these used 28 vCPU-minutes."]}}